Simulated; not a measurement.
{"formula": "LiBaP", "space_group": "P-6m2", "property": "band gap under pressure", "method": {"name": "r²SCAN+rVV10, from cells of slightly less and more volume with the shape and atoms relaxed, at 0 K", "program": "dft", "known_error": "In our tests of r²SCAN on nine mostly stiff crystals without moments, the gap's dE/d ln V was on average 1.0 eV from the measured one and its dE/dP 7 meV per GPa, though a soft crystal's error per GPa can be many times that."}, "notes": ["The remaining notes are on the crystal's structure and ground state.", "A real form can lie above another if it is made at high pressure or temperature. DFT can also misrank two forms, as r²SCAN puts rutile above anatase, and hcp Co above bcc."], "caution": "Some of these results are doubtful; see the notes after them.", "values": {"gap_slope_with_pressure_meV_per_GPa": -16.1, "gap_slope_with_log_volume_eV": 0.67, "least_direct_gap_slope_with_log_volume_eV": 0.67, "hydrostatic_bulk_modulus_GPa": 41.5}, "structure": {"cell": {"a": 4.399, "c": 4.492}, "sites": [["Li", "1a", 0, 0, 0], ["Ba", "1d", "1/3", "2/3", 0.5], ["P", "1e", "2/3", "1/3", 0]], "relaxed_in": "r²SCAN+rVV10", "starting_structure": "a calculated one from the Materials Project"}, "ground_state": {"method": "r²SCAN+rVV10", "program": "dft", "energy_above_hull_meV_per_atom": 38, "band_gap_eV": 1.01, "magnetic_order": "none"}, "notes_on_the_results": {"notes": ["With 2% less and more volume (steps of 0.02 in ln V), and the shape and atoms relaxed, the pressure changes by +0.86 and −0.80 GPa, which is a bulk modulus of 41.5 GPa. Each 1% of volume changes a by 0.33% and c by 0.33%.", "The r²SCAN+rVV10 gap changes by −15 meV when squeezed and by +11 meV when stretched, so dE/d ln V is 0.67 eV and dE/dP is −16.1 meV per GPa.", "The gap stays direct, so the least direct gap has nearly the same slope.", "A slope of under 1 eV in the volume is within the method's error, so even its sign is unsure.", "The remaining notes are on the crystal's structure and ground state.", "The crystal lies 38 meV per atom above another structure of this formula, one from the Materials Project in space group P6_3/mmc.", "At its size, the gap in r²SCAN+rVV10 is typically 20 to 40% too narrow, by our tests, and can be under half the real one."]}, "run_times": {"this_property": ["r²SCAN+rVV10 relaxation in a fixed cell, 5 runs (3 atoms, 9×9×9 k-mesh, 1 step): 8 to 11 s each on 4 vCPUs (AMD EPYC), summing to 45 s.", "r²SCAN+rVV10 single point with band energies, 3 runs (3 atoms, bands at 56 k-points): from 7 s (7×7×7 k-mesh) to 8 s (5×5×5 k-mesh) on 4 vCPUs (AMD EPYC), summing to 23 s.", "Together these used 4.5 vCPU-minutes."]}}